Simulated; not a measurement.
{"formula": "Li2Sc2IrPdSn2", "space_group": "P-4m2", "property": "Mössbauer parameters", "of": {"nucleus": "193Ir"}, "method": {"name": "r²SCAN", "program": "dft", "known_error": "These runs use's own PAW data, which differ from the ground state's."}, "notes": ["Spin–orbit coupling is left out, which can move the gradients at and beside Ir and Sn. In our tests it moved some heavy elements' by next to nothing, and Bi's in Bi₂Se₃ by over half."], "structure": {"cell": {"a": 4.577, "c": 6.483}, "sites": [["Li", "1a", 0, 0, 0], ["Li", "1c", 0.5, 0.5, 0.5], ["Sc", "2g", 0, 0.5, 0.2431], ["Ir", "1b", 0.5, 0.5, 0], ["Pd", "1d", 0, 0, 0.5], ["Sn", "2g", 0, 0.5, 0.7525]], "relaxed_in": "r²SCAN", "starting_structure": "a calculated one from the Open Quantum Materials Database"}, "values": {"sites": {"Ir": {"isomer_shift_mm_per_s": 0.18, "quadrupole_splitting_mm_per_s": 0.32, "Vzz_1e21_V_per_m2": 2.06, "asymmetry": 0, "Vzz_axis": "along c"}}}, "ground_state": {"method": "r²SCAN", "program": "dft", "energy_above_hull_meV_per_atom": 0, "magnetic_order": "none"}, "notes_on_the_results": {"notes": ["The parameters are for atoms at rest. Velocities are for the γ ray of 73 keV. The splitting has the sign of eQVzz, for the ground level's tabulated quadrupole moment Q of +751 mb (Stone, IAEA, INDC(NDS)-0833, 2021).", "By Löwdin's projections in the DFT code, Ir's d orbitals hold 8.22 electrons, and dxy + dx²−y² − (dxz + dyz)/2 − dz² is −0.02, with z along the axis of Vzz. These counts move charge from anions to cations, so they compare only between sites with like neighbours, and to about 0.03 electron. A positive imbalance makes Vzz more positive, but uneven p orbitals, which aren't counted, often outweigh it.", "The isomer shift is against Ir metal, from the density at the nucleus by a straight line that is fitted to the measured shifts of 7 sites. So few sites make the known error itself unsure, and five of them are complex ions, which we calculated in salts of our own choice."]}, "run_times": {"this_property": ["r²SCAN single point with electric field gradients (8 atoms, 2,916 k-points): 76 s on 4 vCPUs (Intel Xeon).", "r²SCAN single point with electric field gradients on a coarser k-mesh as a check (8 atoms, 1,372 k-points): 52 s on 4 vCPUs (Intel Xeon).", "r²SCAN single point (8 atoms, 640 k-points): 33 s on 4 vCPUs (Intel Xeon).", "Together these used 11 vCPU-minutes."]}}